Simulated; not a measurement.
{"formula": "V3O5F", "space_group": "Amm2", "property": "magnetic ground state among collinear orders", "method": {"name": "r²SCAN+U (U = 1 eV on V)", "program": "dft", "known_error": "On oxides and halides with a U in our tests, it told rightly whether a magnet has a net moment or is an antiferromagnet in 158 of 184, missed measured ordered moments by 0.3 μB on average, and gave an order to 10 of 11 that really have none. Its competing phases and elements may have used any of our builds. Put on one zero, their energies agreed within 0.13 meV per atom in nine of ten, but about one magnetic run in fifty ended in another state."}, "notes": ["The moments are spins alone, and a site's is that within a sphere whose radius is about 0.4 of its atom's shortest bond.", "A label such as V1 counts that element's sites, in the structure's order.", "In our tests on oxides, the gap in r²SCAN with a U missed measured ones by 0.5 eV on average, and was about as often too wide as too narrow."], "caution": "Some of these results are doubtful; see the notes after them.", "values": {"magnetic_order": "ferromagnetic", "kind_of_order_is_decided_in_this_method": true, "net_moment_μB_per_formula_unit": 4.0, "magnetisation_T": 0.51, "site_moments_μB": {"V1": 1.49, "V2": 1.43, "V3": 0.93, "V4": 0.85, "O3": -0.08, "O4": -0.05, "O5": -0.07}, "list_of_orders": [{"order": "parallel spins", "energy_meV_per_magnetic_atom": 0}, {"order": "spins opposed in all of the V1–V4 pairs at 3.06 Å, all of the V2–V3 pairs at 3.13 Å, all of the V3–V4 pairs at 3.53 Å, none of the V1–V3 pairs at 3.55 Å and none at 3.56 Å", "energy_meV_per_magnetic_atom": 15.4}, {"order": "spins opposed in all of the V1–V4 pairs at 3.06 Å, none of the V2–V3 pairs at 3.13 Å, none of the V3–V4 pairs at 3.53 Å, all of the V1–V3 pairs at 3.55 Å and all at 3.56 Å", "energy_meV_per_magnetic_atom": 20}]}, "structure": {"cell": {"a": 9.064, "b": 6.232, "c": 6.53}, "sites": [["V", "2a", 0, 0, 0], ["V", "2b", 0.5, 0, 0.4973], ["V", "4c", 0.1551, 0, 0.4984], ["V", "4c", 0.3358, 0, 0.9572], ["O", "2a", 0, 0, 0.303], ["O", "2a", 0, 0, 0.6904], ["O", "4c", 0.3342, 0, 0.6921], ["O", "4e", 0.5, 0.1939, 0.9954], ["O", "8f", 0.1755, 0.2044, 0.9957], ["F", "4c", 0.3325, 0, 0.2911]], "relaxed_in": "r²SCAN+U (U = 1 eV on V)", "starting_structure": "a calculated one from the Alexandria database"}, "ground_state": {"method": "r²SCAN+U", "program": "dft", "energy_above_hull_meV_per_atom": 6}, "notes_on_the_results": {"notes": ["By their coarse meshes of k-points, the list's energies can be several meV off.", "The crystal lies 6 meV per atom above another structure of this formula, one from the Materials Project in space group Pmn2_1.", "This is the lowest state found from 25 collinear starts. The list's distances and energies, per V, are from rougher runs with fewer k-points, on the structure relaxed from parallel spins. With the two compared states relaxed and with the full k-points, the best other state lies 13.4 meV per V higher. The list leaves out further states, from +20 up.", "The electrons with a U may settle in several states, and this is the lowest that a search found in this cell."]}}